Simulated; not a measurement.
{"formula": "BaSrPd", "space_group": "C2/m", "property": "plasma frequency and Fermi velocity", "method": {"name": "r²SCAN+rVV10", "program": "The DFT code and BoltzTraP2 26.3.1", "known_error": "In our tests on 28 metals, its plasma frequencies missed the measured ones by 13% in the median and were mostly too high, most of all in the magnets Fe and FeSn, at 1.7 and 2.6 times the measured."}, "notes": ["BoltzTraP2 interpolated the bands from 5615 irreducible k-points. The sums over the Fermi surface are at 300 K, without spin–orbit coupling. The plasma frequency is Drude's, unscreened. All electrons are taken to have one mean free path λ, which isn't calculated. Correlations that make electrons heavier are left out."], "structure": {"cell": {"a": 16.576, "b": 4.446, "c": 7.737, "beta": 118.17}, "sites": [["Ba", "4i", 0.1296, 0, 0.2979], ["Sr", "4i", 0.3614, 0, 0.1968], ["Pd", "4i", 0.2507, 0, 0.7509]], "relaxed_in": "r²SCAN+rVV10", "starting_structure": "a calculated one from the Alexandria database"}, "values": {"plasma_frequency_eV": 2.2, "rms_fermi_velocity_1e5_m_per_s": 4.54, "resistivity_times_mean_free_path_1e-16_ohm_m2": 48.1, "lowest_plasma_frequency_eV": 2.08, "highest_plasma_frequency_eV": 2.33, "resistivity_times_mean_free_path_along_best_axis_1e-16_ohm_m2": 39.2, "resistivity_times_mean_free_path_along_worst_axis_1e-16_ohm_m2": 57.0}, "ground_state": {"method": "r²SCAN+rVV10", "program": "dft", "energy_above_hull_meV_per_atom": 36, "magnetic_order": "none"}, "notes_on_the_results": {"notes": ["The plasma frequency is 2.33 eV at 3° from the normal to the bc plane, 2.18 at 3° from c and 2.08 along b, with a root mean square of 2.20. On their own k-mesh, these sums have 0.38 states per eV and atom at the Fermi level.", "The resistivity times λ is 39.2 × 10⁻¹⁶ Ω m² normal to the bc plane, 51.8 along c and 57.0 along b, with a harmonic mean of 48.1."]}, "run_times": {"this_property": ["r²SCAN+rVV10 single point with band energies, 11 runs (6 atoms, 200 k-points): from 6 s (bands at 85 k-points) to 1.8 min (bands at 1,871 k-points) on 16 vCPUs, summing to 5.1 min.", "BoltzTraP2, band interpolation and Boltzmann transport, 4 runs (6 atoms, 4 bands): from 3 s (85 irreducible k-points) to 12 s (1,690 irreducible k-points) on 4 vCPUs (AMD EPYC), summing to 21 s.", "BoltzTraP2, band interpolation and Boltzmann transport (6 atoms, 4 bands, 5,615 irreducible k-points): 3.3 min on 32 vCPUs (AMD EPYC).", "Together these used 3.2 vCPU-hours."]}}